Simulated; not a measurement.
{"material": "GaSe-type Ga₂SSe (Se–Ga–Ga–S from the bottom) on GaSe, antiparallel", "series": ["One layer on GaSe, antiparallel, on a common lattice: the upper layer changes", "GaSe-type Ga₂SSe (Se–Ga–Ga–S from the bottom) on one layer, antiparallel, on a common lattice: the lower layer changes"], "method": "Plane-wave PAW DFT in VASP, with static nuclei and a dipole correction, for a free-standing stack. It's relaxed in r²SCAN+rVV10 at 480 eV and 12×12 k-points, and again in each of rev-vdW-DF2, optB86b-vdW and LDA, on that method's own lattice. The layers are strained to one lattice, at which their tensions cancel, so there is no moiré. HSE06-D3(BJ) gives single points on the r²SCAN+rVV10 structures, at 350 eV and 9×9 k-points. Levels are generalised Kohn–Sham ones, on the mesh and the lines of symmetry, or for HSE06 on its mesh and at the main method's edges and valleys. Spin–orbit coupling is left out unless it's named, and starts with spin were tried in r²SCAN+rVV10. Each layer's type of structure is assumed, and it may never have been made in that form. The whole upper layer is shifted along the cell's long diagonal, and at each shift only its mean place in the plane is held. Each stacking keeps its symmetry, which in the hollows is threefold. Barriers and stresses are read from a Fourier series through those energies and slopes. Real bilayers switch by moving their walls, so the barrier gives no coercive field. The FFT grids are set by hand, so that compared runs share them, and VASP warns wherever one is under its accurate size.", "definitions": "In the eclipsed stacking the facing anions lie over each other, and the hollow ones are a third and two thirds of the cell's long diagonal from it. A stacking's letters are its planes' sites from the bottom, with capitals for the anions and a space between layers. Two layers are parallel if the sites run the same way from the first plane of each to its second. The binding energy is against the layers alone on the same lattice, per area of one interface, and a spacing is between the facing planes of atoms. The potential's step is the electrostatic potential in the vacuum above less that below, and so is positive where the dipole points up. An electron's vacuum level is that much higher below than above. The polarisation is the dipole per area, which is ε₀ times the step. The moved electrons are those that cross the middle of a gap as the layers are put together.", "known_errors": ["Against measurements, r²SCAN+rVV10's mean absolute error, as a share of their mean, is 16% for the steps of BN's and four dichalcogenides' parallel stacks of 2 to 6 layers (chiefly Wang et al., arXiv:2108.07659, and Cao et al., arXiv:2407.20303; 14 values, mostly too low; 18% in changes between like cases, with 13 of 16 the right way; mark met); 2.8% for a BN bilayer's steps up to 1.7 GPa (arXiv:2609.30491; 5 values, mostly too high; 13% in changes between like cases, with 10 of 10 the right way; mark met); 6% for the splittings at K between the layers of WSe₂ (2 values; 36% in changes between like cases, with 1 of 1 the right way; mark met); 7% for bilayers' shear modes (10 values, mostly too low; 29% in changes between like cases, with 4 of 4 the right way; mark met); 6% for their breathing modes (7 values, mostly too low; 48% in changes between like cases, with 5 of 5 the right way; mark met); 51% for a shear wall's width in WS₂ (Weston et al., arXiv:1911.12664, who don't define it; 1 value, too high; mark missed); 0.3% for hexagonal layers' lattice constants, against their bulk crystals' (11 values, mostly too high; 2.2% in changes between like cases, with 53 of 53 the right way; mark met); 1.6% for the distances between layers' middles, against their bulk crystals' (13 values, mostly too high; 3.4% in changes between like cases, with 67 of 67 the right way; mark met). The marks are our own, and were set beforehand.", "Barriers and binding energies weren't checked against measurements. In an early sample of these bilayers, the bridge's energy differs from the RPA's by 6% (40 cases, and 30% at worst) in r²SCAN+rVV10, and by 77% (40 cases, mostly above, and 124% at worst) in HSE06-D3(BJ). Neither the RPA nor HSE06-D3(BJ) has its own spacings, on which that energy depends steeply.", "The LDA has no long-range dispersion. Its binding energies in an early sample of bilayers differ from r²SCAN+rVV10's by 34% (144 cases, mostly below, and 50% at worst).", "In an early sample, Quantum ESPRESSO differs from VASP by 7% (47 cases, mostly below, and at worst −9.9 against +1.9 mV) in the step, and 11% (56 cases, mostly below, and 18% at worst) in the bridge's energy. Each such percentage is the sum of the differences' sizes over the sum of the values'. A later case can differ by more than the sample's worst.", "A Janus layer's own step differs between the codes through Quantum ESPRESSO's potentials, which were made for PBE. In one MoSSe layer its step is 11% under VASP's with PseudoDojo's and 5% over with SG15's, while harder potentials move VASP's by under 2%.", "Band edges and gaps weren't checked against measurements. These methods' gaps, HSE06's included, are usually under a free layer's quasiparticle gap."], "layers_from_the_bottom": [{"layer": "GaSe", "structure": "of GaSe's type", "r²SCAN+rVV10": {"own_lattice_constant_A": 3.751, "strain_percent": -1.19, "size_of_its_own_step_V": 0.0}}, {"layer": "GaSe-type Ga₂SSe (Se–Ga–Ga–S from the bottom)", "structure": "of GaSe's type", "r²SCAN+rVV10": {"own_lattice_constant_A": 3.664, "strain_percent": 1.15, "size_of_its_own_step_V": 0.219}}], "symmetry": "The two hollow stackings aren't related by symmetry, so they can differ in energy, and their dipoles needn't be opposite.", "lattice_constant_A": {"r²SCAN+rVV10": 3.706, "rev-vdW-DF2": 3.736, "optB86b-vdW": 3.727, "LDA": 3.662}, "binding_energy_in_the_lower_hollow_meV_per_A2": {"r²SCAN+rVV10": 15.04, "LDA": 8.89}, "stackings": {"first hollow": {"sites": "AbbA BaaB", "spacing_A": {"r²SCAN+rVV10": 3.346, "rev-vdW-DF2": 3.262, "optB86b-vdW": 3.26, "LDA": 3.153}, "potential's_step_mV": {"r²SCAN+rVV10": -220.6, "rev-vdW-DF2": -265.8, "optB86b-vdW": -264.2, "LDA": -223.5, "HSE06-D3(BJ)": -214.9}, "upward_force_left_on_the_upper_layer_eV_per_A_per_cell": {"HSE06-D3(BJ)": -0.086}, "electrons_moved_up_1e12_per_cm2": {"r²SCAN+rVV10": [0.04]}, "shear_mode_of_rigid_layers_per_cm": {"r²SCAN+rVV10": 13.0, "optB86b-vdW": 13.1, "LDA": 13.6}, "breathing_mode_of_rigid_layers_per_cm": {"r²SCAN+rVV10": 25.7, "rev-vdW-DF2": 26.4, "optB86b-vdW": 26.6, "LDA": 26.7}, "gap_eV": {"r²SCAN+rVV10": 2.142, "rev-vdW-DF2": 1.492, "rev-vdW-DF2 with spin–orbit coupling": 1.467, "optB86b-vdW": 1.575, "LDA": 1.684, "HSE06": 2.584}, "valence_and_conduction_edges_against_the_vacuum_above_eV": {"r²SCAN+rVV10": [-6.027, -3.885], "rev-vdW-DF2": [-6.002, -4.509], "rev-vdW-DF2 with spin–orbit coupling": [-5.975, -4.508], "optB86b-vdW": [-5.97, -4.395], "LDA": [-5.908, -4.224], "HSE06": [-6.283, -3.699]}, "their_places": {"r²SCAN+rVV10": ["0.17 of the way from Γ to K, with 48% and 52% on the layers from the bottom", "Γ, with 21% and 79% on the layers from the bottom"], "rev-vdW-DF2 with spin–orbit coupling": ["0.17 of the way from Γ to K, with 47% and 53% on the layers from the bottom", "Γ, with 30% and 70% on the layers from the bottom"], "HSE06": ["0.17 of the way from Γ to K, with 49% and 51% on the layers from the bottom", "Γ, with 21% and 79% on the layers from the bottom"]}}, "second hollow": {"sites": "AbbA CbbC", "energy_over_the_first_hollow_meV_per_cell": {"r²SCAN+rVV10": 3.68, "rev-vdW-DF2": -0.32, "optB86b-vdW": 0.01, "LDA": 3.75, "HSE06-D3(BJ)": -1.66}, "spacing_A": {"r²SCAN+rVV10": 3.317, "rev-vdW-DF2": 3.207, "optB86b-vdW": 3.212, "LDA": 3.108}, "potential's_step_mV": {"r²SCAN+rVV10": -220.4, "rev-vdW-DF2": -264.6, "optB86b-vdW": -263.5, "LDA": -222.2, "HSE06-D3(BJ)": -214.6}, "upward_force_left_on_the_upper_layer_eV_per_A_per_cell": {"HSE06-D3(BJ)": -0.083}, "electrons_moved_up_1e12_per_cm2": {"r²SCAN+rVV10": [0.01]}, "shear_mode_of_rigid_layers_per_cm": {"r²SCAN+rVV10": 12.9, "optB86b-vdW": 13.9, "LDA": 14.1}, "breathing_mode_of_rigid_layers_per_cm": {"r²SCAN+rVV10": 24.5, "rev-vdW-DF2": 25.0, "optB86b-vdW": 25.1, "LDA": 24.3}, "gap_eV": {"r²SCAN+rVV10": 2.123, "rev-vdW-DF2": 1.465, "rev-vdW-DF2 with spin–orbit coupling": 1.44, "optB86b-vdW": 1.55, "LDA": 1.655, "HSE06": 2.566}, "valence_and_conduction_edges_against_the_vacuum_above_eV": {"r²SCAN+rVV10": [-6.009, -3.886], "rev-vdW-DF2": [-5.974, -4.51], "rev-vdW-DF2 with spin–orbit coupling": [-5.948, -4.508], "optB86b-vdW": [-5.945, -4.395], "LDA": [-5.878, -4.223], "HSE06": [-6.266, -3.699]}, "their_places": {"r²SCAN+rVV10": ["0.17 of the way from Γ to K, with 48% and 52% on the layers from the bottom", "Γ, with 21% and 79% on the layers from the bottom"], "rev-vdW-DF2 with spin–orbit coupling": ["0.17 of the way from Γ to K, with 47% and 53% on the layers from the bottom", "Γ, with 31% and 69% on the layers from the bottom"], "HSE06": ["0.17 of the way from Γ to K, with 50% and 50% on the layers from the bottom", "Γ, with 22% and 78% on the layers from the bottom"]}}, "bridge": {"sites": "midway between the hollows", "energy_over_the_first_hollow_meV_per_cell": {"r²SCAN+rVV10": 14.31, "LDA": 14.68, "HSE06-D3(BJ)": 18.33}, "spacing_A": {"r²SCAN+rVV10": 3.436, "LDA": 3.262}, "potential's_step_mV": {"r²SCAN+rVV10": -221.2, "LDA": -223.0, "HSE06-D3(BJ)": -215.5}, "upward_force_left_on_the_upper_layer_eV_per_A_per_cell": {"HSE06-D3(BJ)": -0.083}}, "eclipsed": {"sites": "AbbA AccA", "energy_over_the_first_hollow_meV_per_cell": {"r²SCAN+rVV10": 64.13, "LDA": 54.55, "HSE06-D3(BJ)": 98.52}, "spacing_A": {"r²SCAN+rVV10": 3.946, "rev-vdW-DF2": 3.855, "optB86b-vdW": 3.845, "LDA": 3.822}, "potential's_step_mV": {"r²SCAN+rVV10": -220.9, "rev-vdW-DF2": -266.1, "optB86b-vdW": -264.7, "LDA": -222.5, "HSE06-D3(BJ)": -215.6}, "upward_force_left_on_the_upper_layer_eV_per_A_per_cell": {"HSE06-D3(BJ)": -0.077}}}, "sliding_between_the_hollows": {"change_in_the_step_from_the_first_to_the_second_mV": {"r²SCAN+rVV10": 0.2, "rev-vdW-DF2": 1.2, "optB86b-vdW": 0.7, "LDA": 1.4, "HSE06-D3(BJ)": 0.3}, "half_the_change_in_polarisation_pC_per_m": {"r²SCAN+rVV10": 0.001, "rev-vdW-DF2": 0.006, "optB86b-vdW": 0.003, "LDA": 0.006, "HSE06-D3(BJ)": 0.001}, "methods_agree_on_that_change's_sign": "too small to tell in some", "methods_agree_on_the_lower_hollow": "no", "barrier_from_the_lower_hollow_meV_per_cell": {"r²SCAN+rVV10": 14.42, "LDA": 14.87}, "barrier_from_the_lower_hollow_meV_per_A2": {"r²SCAN+rVV10": 1.212, "LDA": 1.281}, "barrier_from_the_higher_hollow_meV_per_cell": {"r²SCAN+rVV10": 10.74, "LDA": 11.13}, "largest_shear_stress_out_of_the_lower_hollow_MPa": {"r²SCAN+rVV10": 266.0, "LDA": 280.0}}, "r²SCAN+rVV10_along_the_long_diagonal": {"shift_from_the_eclipsed_stacking_A": [0.0, 1.07, 2.14, 2.675, 3.21, 3.745, 4.28, 5.35], "energy_meV_per_cell": [64.13, 39.61, 0.0, 7.47, 14.31, 10.33, 3.68, 40.84], "spacing_A": [3.946, 3.671, 3.346, 3.388, 3.436, 3.383, 3.317, 3.687], "potential's_step_mV": [-220.9, -222.1, -220.6, -221.9, -221.2, -221.6, -220.4, -221.2]}, "r²SCAN+rVV10_structure_in_the_first_hollow": {"cell_A": [[3.2098, -1.8532, 0.0], [3.2098, 1.8532, 0.0], [0.0, 0.0, 27.0]], "fractional_positions": {"Se": "0.0000 0.0000 0.2634; 0.0000 0.0000 0.4410; 0.3333 0.3333 0.5650", "Ga": "0.3333 0.3333 0.3072; 0.3333 0.3333 0.3972; 0.0000 0.0000 0.6088; 0.0000 0.0000 0.6990", "S": "0.3333 0.3333 0.7366"}}, "run_times": ["r²SCAN+rVV10 relaxation in VASP, 8 runs (4 atoms): 154 to 804 s each on 8 vCPUs (AMD EPYC, Intel Xeon).", "r²SCAN+rVV10 relaxation in VASP, 7 runs (4 to 8 atoms): 359 to 1,105 s each on 16 vCPUs (AMD EPYC, Intel Xeon).", "r²SCAN+rVV10 relaxation in VASP, 6 runs (8 atoms): 538 to 830 s each on 32 vCPUs (AMD EPYC).", "r²SCAN+rVV10 single point and bands in VASP, 2 runs (8 atoms): 224 to 282 s each on 32 vCPUs (AMD EPYC).", "r²SCAN+rVV10 single points in VASP, 2 runs (8 atoms): 1,040 to 1,043 s each on 16 vCPUs (AMD EPYC).", "rev-vdW-DF2 relaxation in VASP, 13 runs (4 to 8 atoms): 55 to 740 s each on 8 vCPUs (AMD EPYC, Intel Xeon).", "rev-vdW-DF2 relaxation in VASP, 5 runs (8 atoms): 288 to 582 s each on 16 vCPUs (AMD EPYC).", "rev-vdW-DF2 single point and bands in VASP, 2 runs (8 atoms): 188 to 314 s each on 16 vCPUs (AMD EPYC).", "rev-vdW-DF2 single point and bands with spin–orbit coupling in VASP, 2 runs (8 atoms): 863 to 1,022 s each on 32 vCPUs (AMD EPYC, Intel Xeon).", "rev-vdW-DF2 single points in VASP, 2 runs (8 atoms): 529 to 706 s each on 8 vCPUs (AMD EPYC, Intel Xeon).", "optB86b-vdW relaxation in VASP, 13 runs (4 to 8 atoms): 110 to 722 s each on 8 vCPUs (AMD EPYC, Intel Xeon).", "optB86b-vdW relaxation in VASP, 5 runs (8 atoms): 312 to 522 s each on 16 vCPUs (AMD EPYC).", "optB86b-vdW single point and bands in VASP, 2 runs (8 atoms): 177 to 341 s each on 16 vCPUs (AMD EPYC, Intel Xeon).", "optB86b-vdW single points in VASP, 2 runs (8 atoms): 698 to 805 s each on 8 vCPUs (AMD EPYC).", "LDA relaxation in VASP, 13 runs (4 to 8 atoms): 32 to 436 s each on 8 vCPUs (AMD EPYC, Intel Xeon).", "LDA relaxation in VASP, 5 runs (8 atoms): 258 to 431 s each on 16 vCPUs (AMD EPYC, Intel Xeon).", "LDA single point and bands in VASP, 2 runs (8 atoms): 176 to 282 s each on 16 vCPUs (AMD EPYC).", "LDA single points in VASP, 2 runs (8 atoms): 541 to 605 s each on 8 vCPUs (AMD EPYC).", "HSE06-D3(BJ) single point in VASP, 4 runs (8 atoms): 2,080 to 2,357 s each on 32 vCPUs (AMD EPYC, Intel Xeon).", "r²SCAN+rVV10 single points with spin in VASP, 2 runs (8 atoms): 772 to 966 s each on 16 vCPUs (AMD EPYC).", "r²SCAN+rVV10 single points of the layers, together and alone, in VASP, 2 runs (8 atoms): 398 to 402 s each on 16 vCPUs (AMD EPYC)."]}